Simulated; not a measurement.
{"formula": "As2S3O12", "space_group": "P2_1/c", "property": "large polarons", "method": {"name": "r²SCAN+rVV10, by Fröhlich's model and Feynman's solution of it, from the band masses, the Born charges and the vibrations at Γ, with the response to a field in r²SCAN", "program": "dft", "known_error": "In our tests on six simple semiconductors and halides, the electrons' coupling lay within 20% of the value that follows from measurements in five (listed by Devreese, arXiv:cond-mat/0004497) and was half of it in CuCl (whose measured phonon we took from memory), and holes, edges of d or f bands and compounds of Pb, Bi or Po weren't tested."}, "notes": ["Spin–orbit coupling is left out. Where an edge is made of the levels of As, other than s levels, it can change that carrier's mass severalfold, and the other values change with the mass.", "Masses are in electron masses, at the polar phonons' energy from each band edge, and α is the Fröhlich coupling. The model leaves out short-range forces, which can trap a carrier whatever its α.", "Here k is in the reciprocal vectors of the cell that is given.", "The remaining notes are on the crystal's structure and ground state.", "The gap in r²SCAN+rVV10 is typically 20 to 30% too narrow, by our tests."], "caution": "Some of these results are doubtful; see the notes after them.", "values": {"electron_frohlich_coupling": 6.59, "electron_polaron_binding_meV": null, "electron_polaron_mass_m_e": null, "hole_frohlich_coupling": 8.34, "hole_polaron_binding_meV": null, "hole_polaron_mass_m_e": null, "mean_longitudinal_polar_phonon_meV": 52}, "structure": {"cell": {"a": 9.371, "b": 5.201, "c": 19.01, "beta": 89.76}, "sites": [["As", "4e", 0.1251, 0.1803, 0.3686], ["As", "4e", 0.3718, 0.2517, 0.1288], ["S", "4e", 0.1424, 0.5805, 0.6842], ["S", "4e", 0.1969, 0.0501, 0.5139], ["S", "4e", 0.4209, 0.1448, 0.8489], ["O", "4e", -0.0004, 0.5552, 0.6424], ["O", "4e", 0.1081, 0.0531, 0.5761], ["O", "4e", 0.1417, 0.2371, 0.9635], ["O", "4e", 0.156, 0.6676, 0.2125], ["O", "4e", 0.1511, 0.1382, 0.2303], ["O", "4e", 0.2174, 0.6831, 0.9761], ["O", "4e", 0.2624, 0.0709, 0.8454], ["O", "4e", 0.253, 0.5414, 0.6241], ["O", "4e", 0.3449, 0.1633, 0.5359], ["O", "4e", 0.4282, 0.1001, 0.3789], ["O", "4e", 0.4912, 0.095, 0.7833], ["O", "4e", 0.4793, 0.5521, 0.4037]], "relaxed_in": "r²SCAN+rVV10", "starting_structure": "a measured one from the Crystallography Open Database"}, "ground_state": {"method": "r²SCAN+rVV10", "program": "dft", "energy_above_hull_meV_per_atom": 0, "magnetic_order": "none"}, "notes_on_the_results": {"notes": ["ε∞ is 2.85 and ε₀ is 7.56, and 1/ε∞ − 1/ε₀, as a mean over directions, is 0.216. The longitudinal polar modes that screen most lie between 17 and 145 meV. One mean stands for them only roughly.", "Electrons, at a point near k = (0.44, 0, 0.24): the conductivity mass is 2.3, and α uses ⟨√m⟩² = 2.8. Summed over the polar modes, α is 6.59, and with a mean phonon of 51 meV the length √(ħ/2mω) is 5.2 Å. The polaron is bound by 385 meV, and its mass is 34. With the band's anisotropy, the coupling adds to the polaron's mass, to first order, as α = 7.94 would in a round band. By direction and band, the masses run from about 1.3 to 7.8 or more, so one mass stands for them only roughly. The polaron's binding and mass count as no value, since so strongly coupled a carrier may well trap itself and hop, which a large polaron's model doesn't describe.", "Holes, at Γ: the conductivity mass is 5.9, and α uses ⟨√m⟩² = 4.5. Summed over the polar modes, α is 8.34, and with a mean phonon of 52 meV the length √(ħ/2mω) is 4.0 Å. The polaron is bound by 533 meV, and its mass is 280. With the band's anisotropy, the coupling adds to the polaron's mass, to first order, as α = 9.33 would in a round band. By direction and band, the masses run from about 2.3 to 10 or more, so one mass stands for them only roughly. The polaron's binding and mass count as no value, since so strongly coupled a carrier may well trap itself and hop, which a large polaron's model doesn't describe.", "Each band within 0.12 eV of an edge is calculated out to 0.4 Å⁻¹ from it, and interpolated smoothly between the calculated directions. The conductivity mass is from the carriers' mean squared speed in those bands, by Boltzmann's weights. Their kT is set to two fifths of the phonons' energy, so that a parabolic band's current would be carried at that energy.", "For the coupling and the range of masses, a band is taken as a parabola in each direction, which understates α and the polaron's mass where it flattens further out. Where it doesn't reach the phonons' energy, the parabola is fitted where it comes nearest to that, and is rough. In the coupling, a split-off band counts by its Boltzmann factor at 300 K, or is left out if it's over 0.04 eV away and flat in some direction. A polaron's mass is the conductivity mass times the factor that Feynman's whole solution gives for the ellipsoid that best fits its band.", "The lowest vibration at Γ, at 19 cm⁻¹, is too near zero to tell whether the crystal would distort."]}, "run_times": {"this_property": ["r²SCAN+rVV10 finite-difference Γ-point phonons with their ground state (68 atoms, 12 k-points): 51 min on 16 vCPUs (Intel Xeon).", "r²SCAN DFPT permittivity and Born charges with their ground state (68 atoms, 12 k-points, further k-points of its own for the field's response): 1.8 min on 16 vCPUs (Intel Xeon).", "r²SCAN+rVV10 single point with band energies, 3 runs (68 atoms, 12 k-points): from 12 s (bands at 1 k-point) to 4.6 min (bands at 197 k-points) on 16 vCPUs (Intel Xeon), summing to 6.9 min.", "Together these used 16 vCPU-hours."]}}